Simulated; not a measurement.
{"title": "CHF₃ breaking the Si–O back bond of (*O)₃SiF, on amorphous SiO₂ with 4.1 F per nm², at site 1", "sort": "cleavage of a back bond", "process": "chemical etching, by neutral molecules or atoms in a vacuum, with no ions, light or solvent", "equation": "(*O)₃SiF + CHF₃(g) → (*O)₂SiF₂ + *OCHF₂", "notation": "A star marks an atom that is bound to the rest of the solid, a dot a dangling bond, and (g) one molecule or atom in the gas.", "surface": "amorphous SiO₂ with 4.1 F per nm². The values are those of this slab's site 1 alone, and a glass's other sites can differ widely, even with the same formula.", "molecules": ["CHF₃, trifluoromethane"], "series": [{"series": "A molecule breaks one of a surface atom's bonds (the proton's relay: none; the surface: amorphous SiO₂ with 4.1 F per nm²; the site: 1; the bond: to *O (a back bond); the atom's end groups: F; the atom's bonds to the solid: 3)", "what_changes": "the etchant", "here": "CHF₃"}, {"series": "A molecule breaks one of a surface atom's bonds (the etchant: CHF₃; the proton's relay: none; the atom's end groups: F; the atom's bonds to the solid: 3; the kind of bond: one to the solid)", "what_changes": "the surface and its site", "here": "amorphous SiO₂ with 4.1 F per nm²; site 1; (*O)₃SiF; bond to *O (a back bond)"}, {"series": "A molecule breaks one of a surface atom's bonds (the etchant: CHF₃; the proton's relay: none; the surface: amorphous SiO₂ with 4.1 F per nm²; the site: 1; the atom's end groups at first: F; the kind of bond: one to the solid; the earlier steps' gas: HF)", "what_changes": "the number of earlier steps on that atom", "here": "0, (*O)₃SiF, bond to *O (a back bond)"}], "method": {"slab": "The slab was cut from a glass that the learned potential PET-MAD-S 1.6 quenched from the melt, and that r²SCAN+rVV10 relaxed to zero stress. Its lower part is held, and the cut bonds there are capped with H or OH. That potential chose which silanols to condense, and annealed the top, and r²SCAN+rVV10 then chose among several forms. F took the place of every silanol's OH, and one Si bears two. For this record DFT relaxed all but the 34 held atoms of the slab's 95 (Si₂₉H₆O₅₄F₆), in a periodic cell of 12.05 by 12.04 Å at 91° (1.45 nm²) that is 25 Å high. The cell's sides and the held atoms' places were set beforehand, with our DFT code, another plane-wave PAW code.", "dft": "Plane-wave PAW DFT in VASP 6.6.1, with a cutoff of 500 eV, the Γ point alone, Gaussian smearing of 0.01 eV and a dipole correction. Each gas is one molecule in a box, at the same cutoff. The PAW datasets are VASP's C_GW_new, F_GW_new, H_GW, O_GW_new and Si, whose projectors are applied in real space on slabs. Structures were converged on r²SCAN+rVV10's own forces, to 0.03 eV/Å unless a doubt says otherwise, by our optimiser, in which a learned potential only chooses the next point. Each energy is then a single point from a fresh start, with its total moment held at a whole number. Where a closed shell on a slab had orbitals that polarise easily, or a narrow gap, a start with opposed moments was tried too, and a triplet if that won, if the gap was narrow or, in r²SCAN+rVV10, if one atom had filled and empty levels close together. A molecule with a small gap was tried at other total moments. Other methods began from r²SCAN+rVV10's moments, and on a slab kept an open shell's total. The lowest state is given, and that search can miss a lower one. The values in HSE06-D3(BJ), rev-vdW-DF2 and RPBE are such single points on r²SCAN+rVV10's structures, and not those methods' own minima or saddles. RPBE has no dispersion term, so can put a state that dispersion binds, as it does a large adsorbed molecule, far too high. Short launches in RPBE start each run, seed its spins, and print the charges of r²SCAN+rVV10's orbitals, which they then hold still. Their energies and forces, of which VASP can warn, aren't used. HSE06's exact exchange is on VASP's coarser grid (PRECFOCK = Fast), which by an estimate puts about 1% of such cases off by 0.02 to 0.05 eV, or over 10% of a small value.", "search": "Paths were searched with the potential PET-MAD (PET-MAD-S 1.6, learned from r²SCAN without spin), with D3(BJ) added. From 3 choices of reacting atoms it relaxed 112 poses with the bonds half made, tried to climb from 16 of them to saddles, and drove the bonds from 10 other starts, and found 11 paths, repeats included. 4 of the lowest paths were then tried in DFT. The record gives one that runs downhill from the gas if there is one, and otherwise the lowest, preferring those without side reactions. Each saddle has a negative curvature in DFT, and was followed down on both sides. A lower path, or another reaction altogether, may exist. Any barrier between the gas and the path's start wasn't searched for in DFT. Beside those counts, a second search from 39 new starts, with another learned potential, offered DFT no further path. The lowest product was also sought by a second search, from new starts.", "clusters": "A value “on a cluster” is the slab's in HSE06-D3(BJ), plus the named method's less HSE06-D3(BJ)'s on CH6F4O3Si2, which is cut from each structure around the reacting atoms, with H on its 5 cut bonds. A gas is its own cluster. Those runs are PySCF's, all-electron and scalar-relativistic (X2C), with density fitting and no counterpoise correction. The functionals are in x2c-TZVPPall with added diffuse functions, and the VV10 and rVV10 terms are evaluated on densities that were converged without them. CCSD(T) is on restricted Hartree–Fock orbitals in x2c-TZVPPall, with a frozen core, and without the empty natural orbitals that MP2 and HSE06 hardly fill. MP2 adds those orbitals and the step to x2c-QZVPPall with diffuse functions, without extrapolating. Whatever the cluster leaves out, such as most of a molecule's binding by dispersion, stays the hybrid's. As a test of the cut, the change from r²SCAN+rVV10 to HSE06-D3(BJ) in the barrier differs by 0.05 eV between cluster and slab, or 2% of that value. In six steps of deposition, ωB97M-V's values on a cluster lay a mean 0.07 eV (6%) from its values on the whole slab in our DFT code, mostly binding more, and 0.19 eV (25%) for one adsorption.", "zero_point_terms": "They are harmonic, from the vibrations of 11 atoms at and around the reacting bonds, with all the others held. DFT's are from central differences of 0.03 Å, which soften the turning of an X–H, so that a free H₂'s or HF's reads up to about 200i cm⁻¹. "}, "known_errors": ["Where 17 saddles from the same search were set against experiments, mostly for small molecules on silicon and metals, r²SCAN+rVV10's energy from the gas was off by 0.38 eV on average (70% of their mean size), and too low in 16. Against seven measured activation energies of eliminations from silanes, halodisilanes and germanes in the gas, r²SCAN+rVV10 with zero-point terms was off by 0.18 eV on average (8%), and missed our mark on the changes between like reactions (0.28 eV off, or about 100% of their mean size). On those molecules ωB97M-V (7%) and CCSD(T) (5%) met our marks. The highest step of one atom's removal didn't predict the measured activation energies of eight whole etches of Si and SiO₂, and missed our mark. Three of those, all by halogens or their atoms, had a stage for which no path to a stable product was found, and the other five were off by 0.8 eV on average (about 80%). These checks, and any counts of repeated searches, are from calculations in our DFT code, another code. The quickest 26 of 28 steps that were searched afresh in both codes had the same sort of outcome, though in one a search found only a part of the path. Their r²SCAN+rVV10 barriers and other energies differed by a mean 0.018 eV (under 2%), and by at most 0.05 eV but for two reaction energies (0.13 and 0.28 eV), whose searches probably found different products. The other 2 weren't compared.", "In a random 44 steps with a whole barrier, a harder search from another seed moved that by a mean 0.04 eV (3%), and lowered no highest saddle by over 0.05 eV, but in two it found only a barrier 0.3 or 0.5 eV (5 or 48%) higher. Of eight with a partial or stray path, it lowered one by 1.05 eV (75% of those barriers' mean). Of 11 with no barrier, it gave a saddle in one. ", "Energies are electronic ones, extrapolated to no smearing, with no zero-point, thermal or entropy terms and no spin–orbit coupling. They hold for this slab and coverage, and the slab's size wasn't varied for this case."], "doubts": ["Some of these results are doubtful; see the notes after them."], "reacting_bonds": {"mechanism_searched": "The reacting Si atom gains F, and the O atom from which it parts gains CHF₂.", "site_and_mechanism": "directly", "bonds_to_form": ["Si74–F98", "O63–C96"], "bonds_to_break": ["F98–C96", "Si74–O63"]}, "outcome": "One saddle was found on the path.", "values": [{"quantity": "barrier", "definition": "The energy of the saddle less that of the adsorbed complex. The path itself starts 0.13 eV above the latter, and no barrier between those two was calculated.", "eV": {"r²SCAN+rVV10": 2.85, "CCSD(T) on a cluster": 3.19, "HSE06-D3(BJ)": 3.13, "rev-vdW-DF2": 2.71, "RPBE": 3.1, "ωB97M-V on a cluster": 3.04}, "agreement": "The slab's 3 methods with dispersion span 0.42 eV, or 15% of r²SCAN+rVV10's value.", "zero_point_term_to_add_eV": {"r²SCAN+rVV10": -0.05}}, {"quantity": "saddle's energy from the gas", "definition": "The energy of the saddle less that of the reactants apart. It's negative where the saddle lies below the gas's level.", "eV": {"r²SCAN+rVV10": 2.45, "CCSD(T) on a cluster": 2.88, "HSE06-D3(BJ)": 2.81, "rev-vdW-DF2": 2.38, "RPBE": 3.24, "ωB97M-V on a cluster": 2.72}, "agreement": "The slab's 3 methods with dispersion agree on the sign, and span 0.43 eV, or 18% of r²SCAN+rVV10's value. RPBE, without dispersion, has the same sign as r²SCAN+rVV10.", "zero_point_term_to_add_eV": {"r²SCAN+rVV10": -0.03}}, {"quantity": "reverse barrier", "definition": "The energy of the saddle less that of the path's end.", "eV": {"r²SCAN+rVV10": 3.8, "CCSD(T) on a cluster": 4.18, "HSE06-D3(BJ)": 4.08, "rev-vdW-DF2": 3.67, "RPBE": 4.15, "ωB97M-V on a cluster": 4.0}, "agreement": "The slab's 3 methods with dispersion span 0.41 eV, or 11% of r²SCAN+rVV10's value.", "zero_point_term_to_add_eV": {"r²SCAN+rVV10": -0.05}}, {"quantity": "largest rise", "definition": "Each method's own largest rise from one state to a later one, between the reactants and the products, among the states that it calculated. In r²SCAN+rVV10 it's from the adsorbed complex to the saddle.", "eV": {"r²SCAN+rVV10": 2.85, "CCSD(T) on a cluster": 3.19, "HSE06-D3(BJ)": 3.13, "rev-vdW-DF2": 2.71, "RPBE": 3.24, "ωB97M-V on a cluster": 3.04}, "agreement": "The slab's 3 methods with dispersion span 0.42 eV, or 15% of r²SCAN+rVV10's value.", "zero_point_term_to_add_eV": {"r²SCAN+rVV10": -0.05}}, {"quantity": "adsorption energy", "definition": "The energy of the adsorbed complex less that of the reactants apart. It's negative where the gas binds, before it reacts. Only places near the reacting sites were searched.", "eV": {"r²SCAN+rVV10": -0.4, "CCSD(T) on a cluster": -0.32, "HSE06-D3(BJ)": -0.31, "rev-vdW-DF2": -0.33, "RPBE": 0.15, "ωB97M-V on a cluster": -0.32}, "agreement": "The slab's 3 methods with dispersion agree on the sign, and span 0.09 eV, or 23% of r²SCAN+rVV10's value. RPBE, without dispersion, has the opposite sign to r²SCAN+rVV10.", "zero_point_term_to_add_eV": {"r²SCAN+rVV10": 0.02}}, {"quantity": "reaction energy", "definition": "The energy of the path's end less that of the reactants apart. It's negative where the step releases energy. The product is the minimum in which this path ends, and may not be the lowest.", "eV": {"r²SCAN+rVV10": -1.35, "CCSD(T) on a cluster": -1.3, "HSE06-D3(BJ)": -1.26, "rev-vdW-DF2": -1.3, "RPBE": -0.9, "ωB97M-V on a cluster": -1.28}, "agreement": "The slab's 3 methods with dispersion agree on the sign, and span 0.09 eV, or 7% of r²SCAN+rVV10's value. RPBE, without dispersion, has the same sign as r²SCAN+rVV10.", "zero_point_term_to_add_eV": {"r²SCAN+rVV10": 0.02}}, {"quantity": "reaction energy to the lowest product found", "definition": "The same equation's energy, to the lowest product of a separate search over sites and conformers, which a learned potential proposed and DFT relaxed. No path to that product was calculated. This case's series take this value. Its route or site: directly. In it O63 is bonded to C96 and Si48; Si74 is bonded to F94, F98, O78 and O77; C96 is bonded to H97, O63, F99 and F100; F98 is bonded to Si74.", "eV": {"r²SCAN+rVV10": -1.42, "HSE06-D3(BJ)": -1.32, "rev-vdW-DF2": -1.35, "RPBE": -0.91}, "agreement": "The slab's 3 methods with dispersion agree on the sign, and span 0.10 eV, or 7% of r²SCAN+rVV10's value. RPBE, without dispersion, has the same sign as r²SCAN+rVV10."}], "rate_constants": {"about": "log₁₀ of rates in s⁻¹ over one saddle at one site, by harmonic transition-state theory. Each takes its method's energies, and r²SCAN+rVV10's quantum vibrations of the atoms that the zero-point terms cover, with those under 50 cm⁻¹ raised to that. The spread is that of the methods with dispersion. It isn't the whole error, since tunnelling, other paths, anharmonic motion and the other atoms' entropy are left out. None is given where a barrier is too low for the theory, or from a molecule that the method binds by under 3kT. They haven't been checked against measurements, and aren't rates of growth or etching.", "tables": [{"of": "From the gas over the saddle. It's for a free site and an ideal gas at 1 Torr, and holds while adsorbed molecules mostly desorb again. None is given where they would mostly fill the site.", "rates": [{"celsius": 25, "log10_per_second": {"r²SCAN+rVV10": -40.0, "CCSD(T) on a cluster": -47.1, "HSE06-D3(BJ)": -46.1, "rev-vdW-DF2": -38.7, "RPBE": -53.3, "ωB97M-V on a cluster": -44.5}, "spread_in_decades": 8.4}, {"celsius": 250, "log10_per_second": {"r²SCAN+rVV10": -22.0, "CCSD(T) on a cluster": -26.0, "HSE06-D3(BJ)": -25.4, "rev-vdW-DF2": -21.2, "RPBE": -29.6, "ωB97M-V on a cluster": -24.5}, "spread_in_decades": 4.8}, {"celsius": 600, "log10_per_second": {"r²SCAN+rVV10": -12.1, "CCSD(T) on a cluster": -14.6, "HSE06-D3(BJ)": -14.2, "rev-vdW-DF2": -11.7, "RPBE": -16.7, "ωB97M-V on a cluster": -13.7}, "spread_in_decades": 2.9}]}, {"of": "From the adsorbed complex over the saddle. The molecule can desorb instead, so this doesn't rank gases by how readily they react.", "rates": [{"celsius": 25, "log10_per_second": {"r²SCAN+rVV10": -35.6, "CCSD(T) on a cluster": -41.3, "HSE06-D3(BJ)": -40.2, "rev-vdW-DF2": -33.2, "RPBE": null, "ωB97M-V on a cluster": -38.8}, "spread_in_decades": 8.1}, {"celsius": 250, "log10_per_second": {"r²SCAN+rVV10": -15.1, "CCSD(T) on a cluster": -18.4, "HSE06-D3(BJ)": -17.7, "rev-vdW-DF2": -13.8, "RPBE": null, "ωB97M-V on a cluster": -17.0}, "spread_in_decades": 4.6}, {"celsius": 600, "log10_per_second": {"r²SCAN+rVV10": -4.2, "CCSD(T) on a cluster": -6.2, "HSE06-D3(BJ)": -5.8, "rev-vdW-DF2": -3.4, "RPBE": null, "ωB97M-V on a cluster": -5.3}, "spread_in_decades": 2.8}]}, {"of": "Backwards from the path's end over the saddle.", "rates": [{"celsius": 25, "log10_per_second": {"r²SCAN+rVV10": -51.0, "CCSD(T) on a cluster": -57.4, "HSE06-D3(BJ)": -55.8, "rev-vdW-DF2": -48.9, "RPBE": -56.9, "ωB97M-V on a cluster": -54.5}, "spread_in_decades": 8.5}, {"celsius": 250, "log10_per_second": {"r²SCAN+rVV10": -23.7, "CCSD(T) on a cluster": -27.3, "HSE06-D3(BJ)": -26.4, "rev-vdW-DF2": -22.5, "RPBE": -27.0, "ωB97M-V on a cluster": -25.7}, "spread_in_decades": 4.8}, {"celsius": 600, "log10_per_second": {"r²SCAN+rVV10": -9.1, "CCSD(T) on a cluster": -11.3, "HSE06-D3(BJ)": -10.7, "rev-vdW-DF2": -8.4, "RPBE": -11.1, "ωB97M-V on a cluster": -10.3}, "spread_in_decades": 2.9}]}]}, "states": {"about": "All of these are r²SCAN+rVV10's, unless a key names another method. An atom's number is its place in the cell, and a bonded neighbour is any atom within about 1.3 times the sum of the covalent radii, which at a saddle can be a mere contact. Energies count from the surface before the step, with any arriving gas far away. An imaginary wavenumber is from DFT's curvature along a direction that the optimiser's model gave, so its size is roughly a lower limit. Stiff vibrations are the harmonic ones above 1300 cm⁻¹, of the atoms around the reacting bonds alone. A slab's gap and edges are those of the whole thin slab at its k-points, surface states and underside included, so they aren't the material's own. Where a molecule has no bound empty level, its LUMO is a state of its box. The dipole is the whole cell's, and is positive where its positive end is on top. Bader's charges are from VASP's smooth valence density, in basins that critic2 found, and in tests lay up to 0.23 e from those of our DFT code (about 6% of Si's, and 10% of H's). ", "in_order": [{"state": "the surface before the step", "is": "a minimum", "lengths_Å": {"Si74–O63": 1.64}, "bonded_neighbours_Å": {"O63": "Si48 1.62, Si74 1.64", "Si74": "F94 1.56, O77 1.61, O78 1.62, O63 1.64"}, "bader_charges_e": {"O63": -1.62, "Si74": 3.26}, "gap_eV": {"r²SCAN+rVV10": 6.49, "HSE06-D3(BJ)": 7.63}, "band_edges_from_the_vacuum_eV": {"r²SCAN+rVV10": {"highest_filled": -8.84, "lowest_empty": -2.35}, "HSE06-D3(BJ)": {"highest_filled": -9.82, "lowest_empty": -2.19}}, "dipole_e_Å": -0.9, "angles_deg": {"Si74–O63–Si48": 125}}, {"state": "the arriving gas", "is": "a molecule of CHF₃", "lengths_Å": {"F98–C96": 1.34}, "stiff_vibrations_per_cm": [1368, 1372, 3106], "bonded_neighbours_Å": {"C96": "H97 1.09, F98 1.34, F100 1.34, F99 1.34", "F98": "C96 1.34"}, "bader_charges_e": {"C96": 1.88, "F98": -0.67}, "homo_lumo_gap_eV": {"r²SCAN+rVV10": 9.81, "HSE06-D3(BJ)": 10.62}}, {"state": "the adsorbed complex", "is": "a minimum off the path, the lowest that was found with the gas whole, which may lie at another site", "energy_eV": -0.4, "lengths_Å": {"F98–C96": 1.34, "H97–F94": 2.54, "H97–F92": 2.56}, "stiff_vibrations_per_cm": [1366, 1379, 3124], "bonded_neighbours_Å": {"F92": "Si72 1.57", "F94": "Si74 1.57", "C96": "H97 1.09, F100 1.34, F99 1.34, F98 1.34", "H97": "C96 1.09", "F98": "C96 1.34"}, "bader_charges_e": {"F92": -0.83, "F94": -0.83, "C96": 1.88, "H97": 0.12, "F98": -0.67, "sum over the atoms from the gas": -0.01}, "gap_eV": {"r²SCAN+rVV10": 6.5, "HSE06-D3(BJ)": 7.65}, "dipole_e_Å": -0.78}, {"state": "the path's start", "is": "a minimum", "energy_eV": -0.27, "lengths_Å": {"Si74–F98": 3.21, "O63–C96": 3.81, "F98–C96": 1.34, "Si74–O63": 1.64}}, {"state": "the saddle", "is": "a saddle", "energy_eV": 2.45, "lengths_Å": {"Si74–F98": 1.69, "O63–C96": 2.38, "F98–C96": 2.32, "Si74–O63": 1.76}, "angles_deg": {"C96–F98–Si74": 109, "O63–Si74–F98": 82, "F98–C96–O63": 58, "Si74–O63–C96": 104}, "imaginary_wavenumber_per_cm": 220, "stiff_vibrations_per_cm": [1315, 1533, 3215], "bonded_neighbours_Å": {"O63": "Si48 1.62, Si74 1.76", "Si74": "F94 1.60, F98 1.69, O77 1.65, O78 1.74, O63 1.76", "C96": "H97 1.09, F99 1.25, F100 1.25", "F98": "Si74 1.69"}, "bader_charges_e": {"O63": -1.55, "Si74": 3.28, "C96": 1.71, "F98": -0.82, "sum over the atoms from the gas": -0.05}, "gap_eV": {"r²SCAN+rVV10": 2.43, "HSE06-D3(BJ)": 3.71}, "dipole_e_Å": -1.25}, {"state": "the path's end", "is": "a minimum", "energy_eV": -1.35, "lengths_Å": {"Si74–F98": 1.56, "O63–C96": 1.36, "F98–C96": 3.97, "Si74–O63": 4.06}, "stiff_vibrations_per_cm": [1356, 1379, 3068], "bonded_neighbours_Å": {"O63": "C96 1.36, Si48 1.64", "Si74": "F98 1.56, F94 1.57, O78 1.60, O77 1.61", "C96": "H97 1.10, F100 1.34, F99 1.38, O63 1.36", "F98": "Si74 1.56"}, "bader_charges_e": {"O63": -1.4, "Si74": 3.28, "C96": 1.82, "F98": -0.83, "sum over the atoms from the gas": -0.25}, "gap_eV": {"r²SCAN+rVV10": 6.63, "HSE06-D3(BJ)": 7.74}, "dipole_e_Å": -1.01}]}, "structures": {"about": "Positions in Å of the reacting groups and the atoms that hold them, with the vacuum along +z. The minima and saddles are r²SCAN+rVV10's. The slab is periodic in its plane, so two bonded atoms may be printed a cell apart.", "the path's start": "Si48 7.61 2.45 11.98; O63 7.08 2.81 13.48; Si74 7.38 1.92 14.82; O77 6.18 0.85 14.94; O78 8.73 1.04 14.82; F94 7.36 2.87 16.07; C96 3.63 3.67 14.83; H97 3.96 3.66 13.79; F98 4.65 3.40 15.65; F99 2.67 2.76 15.03; F100 3.14 4.88 15.16", "the saddle": "Si48 7.65 2.44 11.95; O63 7.01 2.79 13.39; Si74 7.23 2.08 14.98; O77 6.11 0.88 15.09; O78 8.48 1.00 14.44; F94 8.07 2.45 16.29; C96 4.95 3.97 13.54; H97 5.38 4.03 12.54; F98 6.12 3.28 15.42; F99 4.19 3.03 13.84; F100 4.87 5.01 14.23", "the path's end": "Si48 7.52 2.56 11.94; O63 6.77 3.30 13.18; Si74 8.07 0.77 16.09; O77 6.95 0.35 15.01; O78 9.53 0.29 15.64; F94 7.74 0.11 17.47; C96 5.42 3.25 13.40; H97 4.87 4.03 12.88; F98 8.02 2.33 16.26; F99 4.93 2.03 12.98; F100 5.20 3.32 14.72"}, "notes_on_the_results": {"doubts": ["This is one patch of 1.5 nm² of one glass, whose sites differ from each other and from other patches'. It has strained small rings, and hollows about 5 Å deep. Its highest filled level lies at its back.", "Another proposed path, which might be lower, came to nothing in DFT. It reacted in another way first."]}, "run_times": ["search for the lowest product with the learned potential PET-MAD and D3(BJ) (100 atoms): 623 s on 16 vCPUs (AMD EPYC).", "search for the step's paths with the learned potential PET-MAD and D3(BJ) (100 atoms): 2,582 s on 16 vCPUs (AMD EPYC).", "starts for a second search with the learned potential PET-MAD and D3(BJ) (100 atoms): 519 s on 8 vCPUs (AMD EPYC).", "searches for saddles and their ends with a learned potential, and not DFT (100 atoms): 52 s on one shared H100.", "first guesses at the step's saddles with the learned potential PET-MAD and D3(BJ) (100 atoms): 330 s on 16 vCPUs (AMD EPYC).", "relaxations with a learned potential, and not DFT (100 atoms): 73 s on one shared H100.", "checks of the proposed structures with the learned potential PET-MAD and D3(BJ) (100 atoms): 24 s on 8 vCPUs (AMD EPYC).", "single points of a molecule or a capped cluster in HSE06-D3(BJ), ωB97M-V, r²SCAN+rVV10, in a triple-zeta basis, in PySCF, 5 runs (5 to 16 atoms): 31 to 134 s each on 8 vCPUs (AMD EPYC, Intel Xeon).", "CCSD(T) of a molecule or a capped cluster in a triple-zeta basis, with MP2 in a quadruple-zeta one, in PySCF, 2 runs (5 to 11 atoms): 25 to 88 s each on 8 vCPUs (Intel Xeon).", "CCSD(T) of a molecule or a capped cluster in a triple-zeta basis, with MP2 in a quadruple-zeta one, in PySCF, 3 runs (16 atoms): 952 to 1,378 s each on 16 vCPUs (AMD EPYC)."]}